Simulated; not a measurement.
{"series": "Ions by the loss of NMe2 from BClₙ(NMe2), in the gas", "what_changes": "the number of Cl ligands, n", "about": "These values are gathered from the members' own records, and the series may have further members that aren't given here. A pair of members is compared in the methods that have both. The methods disagree on it if two put it in opposite orders, each by more than any stated margin, and it's otherwise too close to tell if one is within that margin. Signs are counted likewise. A percentage is null where the mean size is within the margin. Agreement between methods doesn't show that they're right.", "quantities": [{"quantity": "the threshold at 0 K of dissociative attachment, with the electron on what is lost, in eV", "methods_and_checks": ["A threshold is the least energy that an electron has to bring for the parts at rest, with no barrier or resonance calculated, and a negative one means that the step gives out energy. Single points in PySCF, in a triple-zeta basis with diffuse functions (quadruple zeta for CCSD(T)), on ωB97X-D3(BJ) structures, with a shared spin–orbit shift and, unless the value is vertical, zero-point energy. A member may never have been made. Each ion has the lowest form that any start reached. Other isomers weren't searched for, and may lie lower. Thresholds of attachment aren't checked against measurements."], "members": [{"member": "e⁻ + B(NMe2) → B + NMe2⁻", "ωB97M-V": 4.79, "PBE0-D3(BJ)": 4.7, "r²SCAN-D4": 4.57, "B2GP-PLYP-D3(BJ)": 4.68, "CCSD(T)": 4.62}, {"member": "e⁻ + BCl(NMe2) → BCl + NMe2⁻", "ωB97M-V": 3.09, "PBE0-D3(BJ)": 3.49, "r²SCAN-D4": 3.46, "B2GP-PLYP-D3(BJ)": 3.33, "CCSD(T)": 3.06}, {"member": "e⁻ + BCl2(NMe2) → BCl2 + NMe2⁻", "ωB97M-V": 4.96, "PBE0-D3(BJ)": 4.79, "r²SCAN-D4": 4.55, "B2GP-PLYP-D3(BJ)": 4.88, "CCSD(T)": 4.89}], "agreement": {"margin": 0.05, "all methods": {"on_each_member's_sign": {"agree": 3, "disagree": 0}, "on_each_pair's_order": {"agree": 2, "disagree": 0, "too_close_to_tell": 1}}, "PBE0-D3(BJ) against ωB97M-V": {"on_each_member's_sign": {"agree": 3, "disagree": 0}, "on_each_pair's_order": {"agree": 3, "disagree": 0}, "mean_difference": 0.0467, "mean_absolute_difference_as_percent_of_the_mean_size": 5.1, "mean_absolute_difference_in_changes_between_members_as_percent_of_their_mean_size": 30.5}, "r²SCAN-D4 against ωB97M-V": {"on_each_member's_sign": {"agree": 3, "disagree": 0}, "on_each_pair's_order": {"agree": 2, "disagree": 0, "too_close_to_tell": 1}, "mean_difference": -0.0867, "mean_absolute_difference_as_percent_of_the_mean_size": 7.8, "mean_absolute_difference_in_changes_between_members_as_percent_of_their_mean_size": 41.7}, "B2GP-PLYP-D3(BJ) against ωB97M-V": {"on_each_member's_sign": {"agree": 3, "disagree": 0}, "on_each_pair's_order": {"agree": 3, "disagree": 0}, "mean_difference": 0.0167, "mean_absolute_difference_as_percent_of_the_mean_size": 3.3, "mean_absolute_difference_in_changes_between_members_as_percent_of_their_mean_size": 18.7}, "CCSD(T) against ωB97M-V": {"on_each_member's_sign": {"agree": 3, "disagree": 0}, "on_each_pair's_order": {"agree": 3, "disagree": 0}, "mean_difference": -0.09, "mean_absolute_difference_as_percent_of_the_mean_size": 2.1, "mean_absolute_difference_in_changes_between_members_as_percent_of_their_mean_size": 7.5}}}, {"quantity": "the threshold at 0 K of dissociative ionisation, in eV", "methods_and_checks": ["A threshold is the least energy that an electron has to bring for the parts at rest, with no barrier or resonance calculated, and a negative one means that the step gives out energy. Single points in PySCF, in a triple-zeta basis with diffuse functions (quadruple zeta for CCSD(T)), on ωB97X-D3(BJ) structures, with a shared spin–orbit shift and, unless the value is vertical, zero-point energy. A member may never have been made. Each ion has the lowest form that any start reached. Other isomers weren't searched for, and may lie lower. The check that follows covers only the members that are marked as within it. On 16 measured thresholds of dissociative ionisation (of halomethanes, three hydrides and three carbonyls), ωB97M-V is off by a mean of 0.25 eV (2.1%), which passes the limit of 3% that was set beforehand, as do its trends."], "members": [{"member": "e⁻ + B(NMe2) → B⁺ + NMe2 + 2 e⁻", "ωB97M-V": 13.5, "PBE0-D3(BJ)": 13.75, "r²SCAN-D4": 13.73, "B2GP-PLYP-D3(BJ)": 13.6, "CCSD(T)": 13.37}, {"member": "e⁻ + BCl(NMe2) → BCl⁺ + NMe2 + 2 e⁻", "ωB97M-V": 13.49, "PBE0-D3(BJ)": 13.59, "r²SCAN-D4": 13.41, "B2GP-PLYP-D3(BJ)": 13.53, "CCSD(T)": 13.56}, {"member": "e⁻ + BCl2(NMe2) → BCl2⁺ + NMe2 + 2 e⁻", "ωB97M-V": 12.63, "PBE0-D3(BJ)": 12.63, "r²SCAN-D4": 12.44, "B2GP-PLYP-D3(BJ)": 12.65, "CCSD(T)": 12.74}], "agreement": {"margin": 0.05, "all methods": {"on_each_member's_sign": {"agree": 3, "disagree": 0}, "on_each_pair's_order": {"agree": 2, "disagree": 1}}, "PBE0-D3(BJ) against ωB97M-V": {"on_each_member's_sign": {"agree": 3, "disagree": 0}, "on_each_pair's_order": {"agree": 2, "disagree": 0, "too_close_to_tell": 1}, "mean_difference": 0.117, "mean_absolute_difference_as_percent_of_the_mean_size": 0.9, "mean_absolute_difference_in_changes_between_members_as_percent_of_their_mean_size": 28.7}, "r²SCAN-D4 against ωB97M-V": {"on_each_member's_sign": {"agree": 3, "disagree": 0}, "on_each_pair's_order": {"agree": 2, "disagree": 0, "too_close_to_tell": 1}, "mean_difference": -0.0133, "mean_absolute_difference_as_percent_of_the_mean_size": 1.3, "mean_absolute_difference_in_changes_between_members_as_percent_of_their_mean_size": 48.3}, "B2GP-PLYP-D3(BJ) against ωB97M-V": {"on_each_member's_sign": {"agree": 3, "disagree": 0}, "on_each_pair's_order": {"agree": 2, "disagree": 0, "too_close_to_tell": 1}, "mean_difference": 0.0533, "mean_absolute_difference_as_percent_of_the_mean_size": 0.4, "mean_absolute_difference_in_changes_between_members_as_percent_of_their_mean_size": 9.2}, "CCSD(T) against ωB97M-V": {"on_each_member's_sign": {"agree": 3, "disagree": 0}, "on_each_pair's_order": {"agree": 2, "disagree": 0, "too_close_to_tell": 1}, "mean_difference": 0.0167, "mean_absolute_difference_as_percent_of_the_mean_size": 0.8, "mean_absolute_difference_in_changes_between_members_as_percent_of_their_mean_size": 27.6}}}, {"quantity": "the threshold at 0 K of dissociative attachment, with the electron on what remains, in eV", "methods_and_checks": ["A threshold is the least energy that an electron has to bring for the parts at rest, with no barrier or resonance calculated, and a negative one means that the step gives out energy. Single points in PySCF, in a triple-zeta basis with diffuse functions (quadruple zeta for CCSD(T)), on ωB97X-D3(BJ) structures, with a shared spin–orbit shift and, unless the value is vertical, zero-point energy. A member may never have been made. Each ion has the lowest form that any start reached. Other isomers weren't searched for, and may lie lower. Thresholds of attachment aren't checked against measurements."], "members": [{"member": "e⁻ + B(NMe2) → B⁻ + NMe2", "ωB97M-V": 4.93, "PBE0-D3(BJ)": 4.64, "r²SCAN-D4": 4.4, "B2GP-PLYP-D3(BJ)": 4.91, "CCSD(T)": 4.88}, {"member": "e⁻ + BCl(NMe2) → BCl⁻ + NMe2", "ωB97M-V": 3.69, "PBE0-D3(BJ)": 3.77, "r²SCAN-D4": 3.66, "B2GP-PLYP-D3(BJ)": 3.85, "CCSD(T)": 3.7}, {"member": "e⁻ + BCl2(NMe2) → BCl2⁻ + NMe2", "ωB97M-V": 4.0, "PBE0-D3(BJ)": 4.02, "r²SCAN-D4": 3.87, "B2GP-PLYP-D3(BJ)": 4.12, "CCSD(T)": 3.97}], "agreement": {"margin": 0.05, "all methods": {"on_each_member's_sign": {"agree": 3, "disagree": 0}, "on_each_pair's_order": {"agree": 3, "disagree": 0}}, "PBE0-D3(BJ) against ωB97M-V": {"on_each_member's_sign": {"agree": 3, "disagree": 0}, "on_each_pair's_order": {"agree": 3, "disagree": 0}, "mean_difference": -0.0633, "mean_absolute_difference_as_percent_of_the_mean_size": 3.1, "mean_absolute_difference_in_changes_between_members_as_percent_of_their_mean_size": 29.8}, "r²SCAN-D4 against ωB97M-V": {"on_each_member's_sign": {"agree": 3, "disagree": 0}, "on_each_pair's_order": {"agree": 3, "disagree": 0}, "mean_difference": -0.23, "mean_absolute_difference_as_percent_of_the_mean_size": 5.5, "mean_absolute_difference_in_changes_between_members_as_percent_of_their_mean_size": 40.3}, "B2GP-PLYP-D3(BJ) against ωB97M-V": {"on_each_member's_sign": {"agree": 3, "disagree": 0}, "on_each_pair's_order": {"agree": 3, "disagree": 0}, "mean_difference": 0.0867, "mean_absolute_difference_as_percent_of_the_mean_size": 2.4, "mean_absolute_difference_in_changes_between_members_as_percent_of_their_mean_size": 14.5}, "CCSD(T) against ωB97M-V": {"on_each_member's_sign": {"agree": 3, "disagree": 0}, "on_each_pair's_order": {"agree": 3, "disagree": 0}, "mean_difference": -0.0233, "mean_absolute_difference_as_percent_of_the_mean_size": 0.7, "mean_absolute_difference_in_changes_between_members_as_percent_of_their_mean_size": 4.8}}}]}